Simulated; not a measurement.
{"formula": "Cs2Ti2S9", "space_group": "R3", "property": "Bader charges", "method": {"name": "r²SCAN+rVV10, with Bader's analysis of the density", "program": "our DFT code", "known_error": "In our tests on over 100 crystals, our DFT code's and VASP's mean charges of an element differed by 0.01 e in the median, and by about 0.3 e at most, in perchlorates, where our DFT code's match a calculation with all the electrons."}, "notes": ["Sites are numbered by element in the order of the structure's list, and are given only where an element's atoms differ by 0.05 e or more.", "A Bader charge is not an oxidation state: in a salt it's usually smaller, and in an alloy it also counts how the atoms share the space.", "Our own script averages the atoms' charges, and gives any maximum of the density on a bond between two like atoms of a non-metal or metalloid to those atoms.", "The remaining notes are on the crystal's structure and ground state.", "The gap in r²SCAN+rVV10 is typically 20 to 30% too narrow, by our tests."], "values": {"mean_charges_e": {"Cs": 0.84, "Ti": 1.78, "S": -0.58}, "charges_of_unlike_sites_e": {"S1": -0.5, "S2": -0.56, "S3": -0.49, "S4": -0.54, "S5": -0.55, "S6": -0.53, "S7": -1.11, "S8": -0.52, "S9": -0.46}, "mean_basin_volumes_Å3": {"Cs": 37.8, "Ti": 8.9, "S": 27.9}}, "structure": {"cell": {"a": 13.528, "c": 19.827}, "sites": [["Cs", "3a", 0, 0, 0], ["Cs", "3a", 0, 0, 0.2342], ["Cs", "3a", 0, 0, 0.5725], ["Cs", "9b", 0.0158, 0.642, 0.4328], ["Ti", "9b", 0.0199, 0.3786, 0.8827], ["Ti", "9b", 0.0201, 0.3418, 0.0455], ["S", "9b", 0.0091, 0.1781, 0.7118], ["S", "9b", 0.0161, 0.4815, 0.6172], ["S", "9b", 0.0244, 0.2013, 0.8792], ["S", "9b", 0.0397, 0.4674, 0.302], ["S", "9b", 0.0573, 0.2453, 0.4693], ["S", "9b", 0.0738, 0.5226, 0.9672], ["S", "9b", 0.1373, 0.4684, 0.7871], ["S", "9b", 0.1603, 0.7755, 0.2352], ["S", "9b", 0.1815, 0.0625, 0.4072]], "relaxed_in": "r²SCAN+rVV10", "starting_structure": "a measured one from the Crystallography Open Database"}, "ground_state": {"method": "r²SCAN+rVV10", "program": "our DFT code", "energy_above_hull_meV_per_atom": 4, "magnetic_order": "none"}, "run_times": {"this_property": ["Our DFT code, r²SCAN+rVV10 single point with Bader charges (39 atoms, 50 k-points): 33 s on 16 vCPUs (AMD EPYC)."]}}